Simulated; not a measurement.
{"property": "binding energies and charge levels of a defect pair", "host": "hafnon, HfSiO₄", "formula": "HfSiO4", "space_group": "I4_1/amd", "defect": "Al on a site of Si next to an interstitial H", "symbol": "Al_Si–H_i", "method": "The defects' values and the gaps are calculated by DFT, and not measured. The main ones are the hybrid HSE06's, with PBE0's and r²SCAN's beside them where those were obtained. The program is the DFT code, a plane-wave PAW code, at 420 eV, with one mean-value k-point in each supercell. In every functional the cell is held at r²SCAN's lattice, and the host's sites and the distances between them are r²SCAN's. At each charge r²SCAN relaxed many starts in the small cell (sites, bonds made or broken, spins and random moves), and the best of those in the main cell. HSE06 then relaxed the best few at the charges that might be stable, with further starts where a carrier might settle on one atom. PBE0, whose gap is wider, relaxed HSE06's lowest states again. Charged cells have Kumagai and Oba's correction (Phys. Rev. B 89, 195205), by our own code, with the static permittivity. Band edges are the perfect crystal's in the same functional, a hybrid's from a coarse mesh plus r²SCAN's change to a fine one, and they aren't shifted to the measured gap. As a check of the size, r²SCAN's lowest structures were relaxed again in the large cell. There is no spin–orbit coupling, dispersion term or vibrational energy. Each run's spin is collinear and fixed. Open shells with no net spin were tried only on dangling bonds in a covalent crystal, or where some moments had turned over by themselves. Holes on separate anions were mostly tried only with parallel spins, so their net spin is undecided.", "known_error": "Against 60 measured levels of pairs, most of them in Si and none a deep one in an oxide, this method's HSE06 missed by 0.09 eV on average and by at most 0.42, so close levels or spins may be in the wrong order, and 14 of the 60 came out metastable or at or beyond a band's edge. Against 18 measured binding energies HSE06 missed by 0.21 eV on average and by at most 0.74, nearly always binding too strongly. Other functionals' values weren't checked against measurements. Levels in wide-gap oxides and nitrides are probably less sure, since they move with the share of exact exchange. The large cell moved about 95% of r²SCAN's levels and bindings by 0.09 eV or less, though it tends to move a layered host's further. Searching 61 defects again, with three times the random moves, found a lower state in HSE06 for 5 of them, by 0.2 to 0.5 eV, and at 7 of 183 stable charges.", "definitions": "The two parts are nearest neighbours of their kinds of site, and an interstitial lies beside its partner or on an atom beside it. A binding energy is the separate parts' energy less the pair's, so it's positive where they attract. At a fixed charge the parts share it in the cheapest way that their counted states allow, which may leave a hole (h⁺) or an electron (e⁻) to the crystal. At a given Fermi level each has its own stable charge, and electrons come and go at that level. A neutral defect is the lowest of its neutral state and its charged ones with their carriers given to the crystal, at the band's edge or self-trapped. Each charge has the lowest sites, shape and spin that were found for it, so a level may join states on unlike sites. Levels are thermodynamic. Stable charges, structures and unlabelled values are HSE06's. A level at or just beyond an edge is of a localised state, and may lie inside the real gap, above all where HSE06's is too narrow. Another functional's values are for the same charges, from its own valence band, and may lie outside its own gap. They're left out where no such state was obtained in it, or its lowest isn't counted. A state isn't counted if a carrier has over 30% of its weight spread on the far half of the atoms, so shallow, hydrogen-like levels are missing, and such a donor or acceptor shows as charged across the gap. Nor is one in which the host breaks down at an extreme charge, by joining its anions with more holes than the parts bring or by further atoms leaving their sites, though most that have a milder charge's shape do count, as do most pairs with v_O at +2. Such states weren't searched in full. A state's energy is its cell's less the perfect cell's, with its electrons exchanged at the valence band's top and no reservoir for its atoms. Its nearest atoms are in Å from its middle. An atom's moment is the spin in its share of the cell, which can be a neighbour's dangling bond's. A small v is a vacancy.", "notes_with_values_in_HSE06_unless_they_name_another_method": ["Some of these results are doubtful; see the notes after them."], "band_gap_eV": {"HSE06": 7.24, "PBE0": 8.02, "r2SCAN": 6.0}, "binding_energies": {"at_fixed_charge": [{"reaction": "Al_Si(0) + H_i(+1) → Al_Si–H_i(+1)", "binding_eV": {"HSE06": 0.44, "PBE0": 0.45, "r2SCAN": 0.1}}, {"reaction": "Al_Si(-1) + H_i(+1) → Al_Si–H_i(0)", "binding_eV": {"HSE06": 0.83, "PBE0": 0.83, "r2SCAN": 0.82, "r2SCAN_in_the_large_cell": 0.82}}, {"reaction": "Al_Si(-1) + H_i(-1) → Al_Si–H_i(-2)", "binding_eV": {"HSE06": -0.26, "PBE0": -0.26, "r2SCAN": -0.25, "r2SCAN_in_the_large_cell": -0.25}}], "by_fermi_level_in_HSE06": [{"fermi_level": "the valence band's top", "reaction": "Al_Si(+1) + H_i(+1) + e⁻ → Al_Si–H_i(+1)", "doubt": "Undecided, since in HSE06 it would move by -1.7 eV with the rearranged states that aren't counted.", "binding_eV": {"HSE06": 0.25}}, {"fermi_level": "mid-gap", "reaction": "Al_Si(-1) + H_i(+1) → Al_Si–H_i(0)", "binding_eV": {"HSE06": 0.83}}, {"fermi_level": "the conduction band's bottom", "reaction": "Al_Si(-1) + H_i(-1) → Al_Si–H_i(-2)", "binding_eV": {"HSE06": -0.26}}], "between_neutral_defects_in_HSE06": {"binding_eV": {"HSE06": 6.29}, "with_their_carriers_in_the_crystal": []}}, "stable_charges_in_HSE06": [1, 0, -2], "charge_transition_levels": [{"transition": "(+1/0)", "above_valence_band_eV": {"HSE06": 0.25, "PBE0": 0.64, "r2SCAN": -0.56}, "below_conduction_band_in_HSE06_eV": 6.99}, {"transition": "(0/-2)", "above_valence_band_eV": {"HSE06": 5.29, "PBE0": 5.68, "r2SCAN": 4.39, "r2SCAN_in_the_large_cell": 4.39}, "below_conduction_band_in_HSE06_eV": 1.95}], "levels_of_metastable_charges_between": [{"transition": "(0/-1)", "above_valence_band_eV": {"HSE06": 6.79, "r2SCAN": 5.77}, "below_conduction_band_in_HSE06_eV": 0.45}, {"transition": "(-1/-2)", "above_valence_band_eV": {"HSE06": 3.79, "r2SCAN": 3.0}, "below_conduction_band_in_HSE06_eV": 3.45}], "parts_alone": {"Al_Si": {"stable_charges_in_HSE06": [1, 0, -1], "charge_transition_levels": [{"transition": "(+1/0)", "above_valence_band_eV": {"HSE06": 0.19, "PBE0": 0.58}, "below_conduction_band_in_HSE06_eV": 7.05}, {"transition": "(0/-1)", "above_valence_band_eV": {"HSE06": 0.64, "PBE0": 1.03, "r2SCAN": 0.15, "r2SCAN_in_the_large_cell": 0.17}, "below_conduction_band_in_HSE06_eV": 6.6}]}, "H_i": {"stable_charges_in_HSE06": [1, -1], "charge_transition_levels": [{"transition": "(+1/-1)", "above_valence_band_eV": {"HSE06": 4.74, "PBE0": 5.14, "r2SCAN": 3.86, "r2SCAN_in_the_large_cell": 3.86}, "below_conduction_band_in_HSE06_eV": 2.5}], "levels_of_metastable_charges_between": [{"transition": "(+1/0)", "above_valence_band_eV": {"HSE06": 6.1, "r2SCAN": 5.11}, "below_conduction_band_in_HSE06_eV": 1.14}, {"transition": "(0/-1)", "above_valence_band_eV": {"HSE06": 3.39, "r2SCAN": 2.61}, "below_conduction_band_in_HSE06_eV": 3.86}]}}, "states": [{"method": "HSE06", "charge": 2, "stable_for_fermi_levels_eV": null, "net_spin_μB": 2, "structure": "One H lies between the sites, with 1 O at 0.98 Å. One Al lies on a 4-fold site of Si, with 4 O at 1.68 to 1.81 Å. Those two atoms are 2.24 Å apart. Its largest moments, in μB, are 0.84 on O and 0.75 on O.", "energy_eV": {"HSE06": 83.156}, "of_which_Kumagai_Oba_correction_eV": 0.519}, {"method": "HSE06", "charge": 1, "stable_for_fermi_levels_eV": [0.0, 0.25], "net_spin_μB": 1, "structure": "One H lies between the sites, with 1 O at 0.98 Å. One Al lies on a 4-fold site of Si, with 4 O at 1.68 to 1.80 Å. Those two atoms are 2.24 Å apart. Its largest moments, in μB, are 0.83 on O.", "energy_eV": {"HSE06": 82.851}, "of_which_Kumagai_Oba_correction_eV": 0.139, "nearest_atoms": ["H -0.73 0.71 0.47", "Al 0.73 -0.71 -0.47", "O -0.67 -0.26 0.54", "O 0.58 -1.83 -1.71", "O 1.87 -0.59 0.76", "O 0.70 0.69 -1.61", "O -0.59 2.59 -0.06", "O 0.63 1.54 2.10", "O -2.70 1.51 1.43", "O -2.74 0.67 -0.89", "Si 0.63 2.74 1.02", "Hf -2.81 -0.57 1.04", "Hf 0.67 -0.53 2.58", "O -1.47 -0.56 2.90"], "next_state_found": {"method": "HSE06", "higher_by_eV": {"HSE06": 0.05}, "net_spin_μB": 1, "structure": "One H lies between the sites, with 1 O at 0.98 Å. One Al lies on a 4-fold site of Si, with 4 O at 1.68 to 1.78 Å and 1 H at 2.18 Å. Those two atoms are 2.18 Å apart. Its largest moments, in μB, are 0.82 on O."}}, {"method": "HSE06", "charge": 0, "stable_for_fermi_levels_eV": [0.25, 5.29], "net_spin_μB": 0, "structure": "One H lies between the sites, with 1 O at 0.98 Å. One Al lies on a 4-fold site of Si, with 4 O at 1.70 to 1.80 Å and 1 H at 2.20 Å. Those two atoms are 2.20 Å apart.", "energy_eV": {"HSE06": 83.105}, "of_which_Kumagai_Oba_correction_eV": 0, "nearest_atoms": ["H -0.74 0.64 0.51", "Al 0.74 -0.64 -0.51", "O -0.65 -0.33 0.60", "O 0.60 -1.90 -1.64", "O 1.86 -0.65 0.77", "O 0.68 0.63 -1.65", "O -0.60 2.54 -0.01", "O 0.64 1.46 2.14", "O -2.70 1.44 1.46", "O -2.72 0.59 -0.87", "Hf -2.78 -0.65 1.06", "Si 0.64 2.67 1.04", "Hf 0.68 -0.61 2.58", "O -1.46 -0.64 2.93", "Hf 0.61 -0.63 -3.44"], "next_state_found": {"method": "HSE06", "higher_by_eV": {"HSE06": 0.43}, "net_spin_μB": 0, "structure": "One H lies between the sites, with 1 O at 1.01 Å. One Al lies on a 4-fold site of Si, with 4 O at 1.71 to 1.74 Å. Those two atoms are 2.48 Å apart."}}, {"method": "HSE06", "charge": -1, "stable_for_fermi_levels_eV": null, "net_spin_μB": 1, "structure": "One H lies between the sites, with 4 O at 1.90 to 2.13 Å, 1 Al at 1.93 Å and 1 Si at 1.95 Å. One Al lies on a 4-fold site of Si, with 4 O at 1.73 to 1.75 Å and 1 H at 1.93 Å. Those two atoms are 1.93 Å apart. Its largest moments, in μB, are 0.60 on H, 0.12 on O and 0.12 on O.", "energy_eV": {"HSE06": 89.891}, "of_which_Kumagai_Oba_correction_eV": 0.128}, {"method": "HSE06", "charge": -2, "stable_for_fermi_levels_eV": [5.29, 7.24], "net_spin_μB": 0, "structure": "One H lies between the sites, with 1 Si at 1.50 Å and 1 Al at 1.74 Å. One Al lies on a 4-fold site of Si, with 1 H at 1.74 Å and 4 O at 1.75 to 1.79 Å. Those two atoms are 1.74 Å apart.", "energy_eV": {"HSE06": 93.677}, "of_which_Kumagai_Oba_correction_eV": 0.511, "nearest_atoms": ["H 0.00 0.79 0.36", "Al 0.00 -0.79 -0.36", "Si 0.00 2.14 1.02", "O 0.01 0.33 -1.70", "O -1.26 -1.05 0.82", "O 1.27 -1.04 0.82", "O 0.00 -2.13 -1.54", "O 0.01 1.16 2.38", "O -1.24 2.54 -0.02", "O 1.25 2.53 -0.01", "Hf 0.00 2.36 -1.93", "Hf 0.01 -0.94 2.60"]}, {"method": "HSE06", "charge": -3, "stable_for_fermi_levels_eV": null, "net_spin_μB": 1, "structure": "One H lies between the sites, with 2 Hf at 1.96 to 1.98 Å and 4 O at 2.12 to 2.33 Å. One Al lies on a 4-fold site of Si, with 4 O at 1.72 to 1.74 Å. Those two atoms are 2.58 Å apart. Its largest moments, in μB, are 0.38 on Hf, 0.12 on Si and 0.10 on H.", "energy_eV": {"HSE06": 101.84}, "of_which_Kumagai_Oba_correction_eV": 1.107}, {"method": "HSE06", "charge": -4, "stable_for_fermi_levels_eV": null, "net_spin_μB": 0, "structure": "One H lies between the sites, with 2 Hf at 1.93 to 1.99 Å and 3 O at 2.16 to 2.26 Å. One Al lies on a 4-fold site of Si, with 4 O at 1.73 to 1.83 Å. Those two atoms are 2.36 Å apart. Of the host's other atoms, these have drawn together: Hf–Si from 2.99 to 2.48 Å. Of the host's other atoms, these have drawn apart: O–Hf from 2.26 to 2.97 Å.", "energy_eV": {"HSE06": 108.935}, "of_which_Kumagai_Oba_correction_eV": 1.963}], "search": {"charges_tried": [-4, -3, -2, -1, 0, 1, 2], "r2SCAN_relaxations_in_the_small_cell": 365, "r2SCAN_relaxations_in_the_main_cell": 47, "HSE06_relaxations": 25}, "host_crystal": {"lattice": "relaxed in r²SCAN", "primitive_cell_Å": ["3.2908 3.2908 2.9857", "-3.2908 -3.2908 2.9857", "3.2908 -3.2908 -2.9857"], "atoms_Å": ["Hf 0.0000 -1.6454 0.7464", "Hf 3.2908 -1.6454 2.2393", "Si 3.2908 -1.6454 -0.7464", "Si 0.0000 -1.6454 3.7321", "O 3.2908 -2.8605 -1.8219", "O 0.0000 -0.4302 4.8076", "O 1.2151 -1.6454 2.6566", "O 2.0756 -1.6454 0.3291", "O 0.0000 -3.7210 1.1637", "O 3.2908 0.4302 1.8219", "O -1.2151 -1.6454 2.6566", "O 4.5059 -1.6454 0.3291"], "static_permittivity_in_r2SCAN_xx_yy_zz": [11.6, 11.6, 11.6], "supercells": {"small": {"atoms": 96, "nearest_image_Å": 11.1}, "main": {"atoms": 180, "nearest_image_Å": 13.7, "matrix": [[3, 1, 1], [-1, 0, 2], [-2, -3, -2]], "k_point": [0.23, -0.23, 0.25]}, "large": {"atoms": 360, "nearest_image_Å": 15.9}}}, "notes_on_the_results": {"notes_with_values_in_HSE06_unless_they_name_another_method": ["Al_Si–H_i(-4) has a state in which atoms of the host have left their sites to take the further electrons, which isn't counted. It would lie under the more positive charges for a Fermi level above 7.16 eV.", "Al_Si(-5) has a state in which atoms of the host have left their sites to take the further electrons, which isn't counted. It would lie under the more positive charges for a Fermi level above 7.18 eV.", "Al_Si(-4) has a state in which atoms of the host have left their sites to take the further electrons, which isn't counted. It would lie under the more positive charges for a Fermi level above 7.15 eV.", "Al_Si(+2) has a state in which atoms of the host have joined or left their sites to take the further holes, which isn't counted. It would lie under the less positive charges for a Fermi level below 0.84 eV.", "H_i(-3) has a state in which atoms of the host have left their sites to take the further electrons, which isn't counted. It would lie under the more positive charges for a Fermi level above 6.92 eV."]}, "run_times": ["search of many r²SCAN relaxations, four at a time, in the small cell, 10 runs (96 to 97 atoms): 735 to 2,283 s each on 16 vCPUs (AMD EPYC).", "r²SCAN relaxation, in the main cell, 48 runs: 76 to 768 s each on 8 vCPUs (AMD EPYC, Intel Xeon).", "HSE06 band edges, in the primitive cell (12 atoms): 20 s on 32 vCPUs (AMD EPYC).", "r²SCAN band edges, in the primitive cell, 2 runs (12 atoms): 6 to 15 s each on 32 vCPUs (AMD EPYC).", "HSE06 relaxation, in the main cell, 26 runs: 7 to 45 s each on one H100.", "r²SCAN relaxation, in the large cell, 4 runs: 5 to 13 s each on one H100.", "PBE0 relaxation, in the main cell, 4 runs: 7 to 18 s each on one H100.", "PBE0 band edges, in the primitive cell (12 atoms): 15 s on 32 vCPUs (AMD EPYC)."]}